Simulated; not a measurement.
{"formula": "Ti3Si2", "space_group": "P4/mbm", "property": "plasma frequency and Fermi velocity", "method": {"name": "r²SCAN", "program": "The DFT code and BoltzTraP2 26.3.1", "known_error": "In our tests on 28 metals, its plasma frequencies missed the measured ones by 13% in the median and were mostly too high, most of all in the magnets Fe and FeSn, at 1.7 and 2.6 times the measured."}, "notes": ["BoltzTraP2 interpolated the bands from 344 irreducible k-points. The sums over the Fermi surface are at 300 K, without spin–orbit coupling. The plasma frequency is Drude's, unscreened. All electrons are taken to have one mean free path λ, which isn't calculated. Correlations that make electrons heavier are left out."], "values": {"plasma_frequency_eV": 3.49, "rms_fermi_velocity_1e5_m_per_s": 3.1, "resistivity_times_mean_free_path_1e-16_ohm_m2": 12.9, "lowest_plasma_frequency_eV": 2.99, "highest_plasma_frequency_eV": 4.31, "resistivity_times_mean_free_path_along_best_axis_1e-16_ohm_m2": 8.29, "resistivity_times_mean_free_path_along_worst_axis_1e-16_ohm_m2": 18.0}, "structure": {"cell": {"a": 6.669, "c": 3.403}, "sites": [["Ti", "2a", 0, 0, 0], ["Ti", "4h", 0.1722, 0.6722, 0.5], ["Si", "4g", 0.3734, 0.8734, 0]], "relaxed_in": "r²SCAN", "starting_structure": "a calculated one from the Open Quantum Materials Database"}, "ground_state": {"method": "r²SCAN", "program": "dft", "energy_above_hull_meV_per_atom": 13, "magnetic_order": "none"}, "notes_on_the_results": {"notes": ["The plasma frequency is 2.99 eV in the ab plane and 4.31 along c, with a root mean square of 3.49. On their own k-mesh, these sums have 0.73 states per eV and atom at the Fermi level.", "The resistivity times λ is 18.0 × 10⁻¹⁶ Ω m² in the ab plane and 8.29 along c, with a harmonic mean of 12.9."]}, "run_times": {"this_property": ["r²SCAN single point with band energies (10 atoms, 300 k-points, bands at 60 k-points): 12 s on 4 vCPUs (AMD EPYC).", "r²SCAN single point with band energies, 4 runs (10 atoms, 300 k-points): from 9 s (bands at 140 k-points) to 11 s (bands at 320 k-points) on 16 vCPUs (AMD EPYC), summing to 39 s.", "BoltzTraP2, band interpolation and Boltzmann transport, 3 runs (10 atoms): from 4 s (7 bands, 60 irreducible k-points) to 4 s (8 bands, 344 irreducible k-points) on 4 vCPUs (AMD EPYC), summing to 12 s.", "Together these used 12 vCPU-minutes."]}}